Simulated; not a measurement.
{"formula": "BaAg2MnBr8", "space_group": "P-1", "property": "one free layer's structure and bands, and the energy to peel it off the crystal", "method": {"name": "r²SCAN+U+rVV10 (U = 1.7 eV on Mn), with HSE06 for the gap that is marked so", "program": "dft", "known_error": "Layers with moments or a Hubbard U are all but untested against measurement, and in our tests of r²SCAN+rVV10 on others its exfoliation energies lay within the wide scatter of measurements for three crystals and 35% under the one measurement for a fourth, the gaps of 11 monolayers were on average a fifth narrower than tunnelling spectra give on a substrate (which itself narrows them), and the ionisation energies of three dichalcogenides were within 0.15 eV of the usual values on a substrate, so that with the narrow gaps their affinities came out 0.4 to 0.6 eV too large, while wide-gap BN's ionisation energy was 1.5 eV too small. Those tests were all without HSE06."}, "notes": ["Energies are for each Å² that the layer has in the crystal.", "Here k is in the reciprocal vectors of the layer's cell.", "The layer's gap and levels depend on the Hubbard U, and on the program: in our tests on three such layers, two programs' gaps differed by 0.03 to 0.5 eV.", "The layer's values leave out spin–orbit coupling.", "The free layer keeps the order of spins that it has within the crystal, though the crystal as a whole is antiferromagnetic, and no other was tried.", "The shortest contact between the crystal's layers is Br–Br.", "The layer was relaxed with about 14 Å of vacuum between its images, keeping its symmetry, and wasn't tested for distortions or unstable vibrations. Its cell is converged to about 0.3% by its stress, with any steps made between relaxations in fixed cells.", "The space group and the ground state are the bulk crystal's, as are the sizes of the errors in the later notes, though their warnings about the method hold for the layer too.", "The remaining notes are on the crystal's structure and ground state.", "In our tests on five chlorides and bromides, the gap in r²SCAN with a U was up to 1.5 eV too narrow.", "r²SCAN+U+rVV10 can choose the wrong magnetic order, or give one to a crystal that really has none."], "caution": "Some of these results are doubtful; see the notes after them.", "values": {"exfoliation_energy_meV_per_Å2": 14.3, "exfoliation_energy_meV_per_atom": 73, "layer_band_gap_eV": 0.5, "layer_gap_is_direct": null, "layer_least_direct_gap_within_one_spin_eV": 0.56, "layer_least_direct_gap_at": "a point near k = (0.13, 0.27)", "layer_band_gap_hse06_eV": 1.17, "layer_ionisation_energy_eV": 6.86, "layer_electron_affinity_eV": 6.37, "layer_magnetic_order": "ferrimagnetic", "layer_net_moment_μB_per_formula_unit": 5.0, "layer_thickness_between_outermost_nuclei_Å": 3.4, "layer_strain_when_freed_percent": {"least": -2.4, "greatest": -0.7}, "layer_spacing_in_the_crystal_Å": 5.87, "shortest_contact_between_layers_Å": 3.54}, "structure": {"free_layer": {"layer_group_in_its_standard_setting": "p1", "cell": {"a": 6.74, "b": 8.786, "gamma": 90.66}, "columns": ["element", "x", "y", "height_Å", "moment_within_its_sphere_μB"], "atoms": [["Ag", 0.5166, 0.2687, -0.116, -0.28], ["Ag", 0.4828, 0.7296, 0.115, 0.29], ["Ba", 0.9991, 0.0009, -0.022, 0.0], ["Mn", 0.002, 0.5008, 0.017, 4.52], ["Br", 0.3929, 0.0544, -1.702, -0.12], ["Br", 0.8356, 0.2924, -1.634, -0.09], ["Br", 0.3073, 0.5438, -1.569, 0.14], ["Br", 0.7962, 0.7147, -1.45, 0.14], ["Br", 0.2028, 0.2854, 1.446, -0.09], ["Br", 0.6906, 0.4562, 1.556, -0.1], ["Br", 0.164, 0.7103, 1.635, 0.14], ["Br", 0.6103, 0.943, 1.702, 0.13]], "relaxed_in": "r²SCAN+U+rVV10 (U = 1.7 eV on Mn)"}, "bulk_crystal": {"cell": {"a": 6.278, "b": 6.798, "c": 8.986, "alpha": 90.13, "beta": 96.72, "gamma": 109.45}, "sites": [["Ag", "2i", -0.0312, 0.5034, 0.2757], ["Ba", "1a", 0, 0, 0], ["Mn", "1b", 0, 0, 0.5], ["Br", "2i", 0.2607, 0.7681, 0.4754], ["Br", "2i", 0.2337, 0.2737, 0.3062], ["Br", "2i", 0.2698, 0.2458, 0.7312], ["Br", "2i", 0.2945, 0.7011, 0.9599]], "relaxed_in": "r²SCAN+U+rVV10 (U = 1.7 eV on Mn)", "starting_structure": "a calculated one from the Alexandria database"}}, "ground_state": {"method": "r²SCAN+U+rVV10", "program": "dft", "energy_above_hull_meV_per_atom": 63, "magnetic_order": "antiferromagnetic"}, "notes_on_the_results": {"notes": ["The layer's gap comes out indirect, with its valence top at a point near k = (0.04, 0.26) and its conduction bottom at k = (0.5, −0.5), but by under 0.1 eV, too little for the method to settle.", "In HSE06, by the DFT code, at the same positions and without spin–orbit coupling, the layer's gap is 1.17 eV. The crystal's gap in HSE06 is 0.97 eV.", "Its electrons with a Hubbard U keep the orbitals that they fill in the crystal.", "The remaining notes are on the crystal's structure and ground state.", "The crystal's relaxation moved far from the starting structure."]}, "run_times": {"this_property": ["r²SCAN+U+rVV10 single point, 15 runs (spin-polarised): from 12 s (12 atoms, 20 k-points, cell with vacuum) to 3.1 min (24 atoms, 80 k-points) on 16 vCPUs, summing to 23 min.", "r²SCAN+U+rVV10 relaxation in a fixed cell, 6 runs (12 atoms, 20 k-points, spin-polarised, cell with vacuum): from 18 s (4 steps) to 70 s (5 steps) on 16 vCPUs, summing to 4.9 min.", "r²SCAN+U+rVV10 single point with band energies, 2 runs (12 atoms, 20 k-points, spin-polarised, cell with vacuum): 55 s (bands at 83 k-points) and 97 s (bands at 105 k-points) on 16 vCPUs.", "HSE06 single point with band energies, 3 runs (bands at 7 k-points, spin-polarised): from 47 s (12 atoms, 6 k-points, cell with vacuum) to 89 s (24 atoms, 12 k-points) on 32 vCPUs, summing to 3.5 min.", "PBEsol+U single point, 2 runs (24 atoms, 4 k-points, spin-polarised): 21 s each on 4 vCPUs (Intel Xeon).", "PBEsol+U search for the lowest filling of the orbitals (24 atoms, 4 k-points, spin-polarised, light settings): 33 s on 4 vCPUs (Intel Xeon).", "Together these used 10 vCPU-hours."]}}